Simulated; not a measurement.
{"formula": "V4CrNi", "space_group": "P4/mmm", "property": "relaxed structure and formation energy", "method": {"name": "r²SCAN", "program": "dft", "known_error": "On magnetic metals in our tests, it missed measured formation enthalpies by 0.08 eV per atom and volumes by 2% on average. Its competing phases and elements may have used any of our builds. Put on one zero, their energies agreed within 0.13 meV per atom in nine of ten, but about one magnetic run in fifty ended in another state."}, "notes": ["A learned potential took the relaxation's first steps, and DFT finished it. No distortion of lower symmetry was looked for, except any that an order of spins or orbitals brings, so the crystal may be unstable against one.", "The hull is built from a list of measured and predicted phases of these elements, in the same method. Most of those were relaxed by a learned potential and then loosely by DFT, which in a few left the potential's cell as it was.", "In our tests the cohesive energies of 22 transition metals missed by 0.4 eV per atom on average, and a compound carries its elements' errors in proportion.", "The states at the Fermi level are averaged over about 0.1 eV.", "A label such as V1 counts that element's sites, in the structure's order.", "The formation energy is relative to bcc V, antiferromagnetic bcc Cr and ferromagnetic fcc Ni.", "Our list of phases has no other structure of this formula, so none was compared.", "r²SCAN puts the magnetic metals Cr, Fe and Co too low in energy beside many of their compounds, so one that has been made can seem unstable, most of all where that element is among its competing phases. In our tests, the formation energies of CoSb, Co₂P, Zr₂Co, HfCo₂, FeGe, FeSi and Cr₃Si lay about 0.1 to 0.2 eV per atom above measured ones, but those of Pt's alloys with Cr or Fe (CrPt₃, FePt, FePt₃ and Fe₃Pt) lay about as far below.", "r²SCAN can give a metal moments that are too large, or that the real one lacks, and can choose the wrong order."], "values": {"formation_energy_eV_per_atom": -0.029, "energy_above_hull_meV_per_atom": 84, "cohesive_energy_eV_per_atom": 4.5, "band_gap_eV": 0.0, "states_at_fermi_level_per_eV_per_atom": 0.91, "unenhanced_sommerfeld_coefficient_mJ_per_K2_per_mol_of_atoms": 2.14, "density_g_per_cm3": 6.92, "volume_Å3_per_atom": 12.57, "magnetic_order": "antiferromagnetic", "kind_of_order_is_decided_in_this_method": true, "net_moment_μB_per_formula_unit": 0.0, "dimensions_of_bonding": 3, "is_polar": false, "nearest_neighbours_Å": {"V–Cr": 2.52, "V–Ni": 2.53}, "neighbours": {"V1": "4 Ni at 2.53 Å, 9 V (4 at 2.57, 1 at 2.88 and 4 at 2.94 Å) and 1 Cr at 2.93 Å", "V2": "4 Cr at 2.52 Å, 9 V (4 at 2.57, 1 at 2.84 and 4 at 2.94 Å) and 1 Ni at 2.95 Å", "Cr": "10 V (8 at 2.52 and 2 at 2.93 Å) and 4 Cr at 2.94 Å", "Ni": "10 V (8 at 2.53 and 2 at 2.95 Å) and 4 Ni at 2.94 Å"}, "lowest_mixture_of_other_formulas": [{"formula": "V3Ni", "space_group": "Pm-3n", "share_of_atoms": 0.667, "formation_energy_eV_per_atom": -0.17, "structure_is_from": "the Materials Project"}, {"formula": "Cr", "share_of_atoms": 0.167}, {"formula": "V", "share_of_atoms": 0.167}], "energy_above_that_mixture_meV_per_atom": 84}, "structure": {"cell": {"a": 2.938, "c": 8.737}, "sites": [["V", "2g", 0, 0, 0.335], ["V", "2h", 0.5, 0.5, 0.1625], ["Cr", "1a", 0, 0, 0], ["Ni", "1d", 0.5, 0.5, 0.5]], "relaxed_in": "r²SCAN", "before_relaxation": {"source": "a calculated one from the Alexandria database", "space_group": "P4/mmm", "cell": {"a": 2.95, "c": 8.746}, "sites": [["V", "2g", 0, 0, 0.3336], ["V", "2h", 0.5, 0.5, 0.1648], ["Cr", "1a", 0, 0, 0], ["Ni", "1d", 0.5, 0.5, 0.5]]}}, "run_times": {"relaxation_and_ground_state": ["The learned potential PET-OMat, first guess at the structure, which DFT may not use (6 atoms): 9 s on 4 vCPUs (AMD EPYC).", "r²SCAN single point, 9 runs (spin-polarised): from 28 s (6 atoms, 128 k-points) to 5.0 min (12 atoms, 200 k-points, light settings) on 4 vCPUs (Intel Xeon), summing to 15 min.", "r²SCAN single point, 2 runs (12 atoms, 216 k-points, spin-polarised, light settings): 28 to 30 s each on 16 vCPUs (AMD EPYC).", "r²SCAN relaxation (6 atoms, 486 k-points, spin-polarised, 7 steps): 32 s on 4 vCPUs (Intel Xeon).", "r²SCAN relaxation, 7 runs (spin-polarised): from 7 s (6 atoms, 1,152 k-points, 5 steps) to 25 s (12 atoms, 294 k-points, 8 steps) on 16 vCPUs (AMD EPYC), summing to 1.7 min.", "r²SCAN single point, 29 runs: from 10 s (6 atoms, 432 k-points, light settings) to 83 s (12 atoms, 216 k-points, spin-polarised, light settings) on 4 vCPUs (Intel Xeon), summing to 14 min.", "r²SCAN single point, 2 runs (12 atoms, 200 k-points, spin-polarised, light settings): 10 s each on 16 vCPUs.", "r²SCAN single point with band energies (12 atoms, 576 k-points, bands at 263 k-points, spin-polarised): 32 s on 16 vCPUs (AMD EPYC).", "Together these used 2.9 vCPU-hours."]}}